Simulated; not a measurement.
{"formula": "SbSeBr", "space_group": "Pnma", "property": "effective masses", "method": {"name": "r²SCAN+rVV10 without spin–orbit coupling or phonons, as the bare bands' conductivity masses, averaged over each edge's carriers at 300 K", "program": "The DFT code and BoltzTraP2 26.3.1", "known_error": "In our tests against HSE06 with spin–orbit coupling, r²SCAN's mean masses were 8% off for the electrons of 12 semiconductors and 13% off for the holes of nine, which were mostly too light."}, "notes": ["A carrier's mass is the harmonic mean over directions.", "The distance to the next band is the least at one k-point, among the states within 0.1 eV of the edge.", "Spin–orbit coupling on its heavy atoms can change the masses markedly.", "Coordinates of k are in the reciprocal axes of the conventional cell.", "The remaining notes are on the crystal's structure and ground state.", "The gap in r²SCAN+rVV10 is typically 20 to 30% too narrow, by our tests."], "structure": {"cell": {"a": 8.437, "b": 4.013, "c": 10.245}, "sites": [["Sb", "4c", 0.1168, 0.25, 0.1359], ["Se", "4c", 0.3254, 0.25, 0.4544], ["Br", "4c", 0.0207, 0.25, 0.6836]], "relaxed_in": "r²SCAN+rVV10", "starting_structure": "a calculated one from the Materials Project"}, "values": {"electron_mass_mₑ": 0.37, "electron_masses_by_direction_mₑ": {"along b": 0.24, "along c": 0.43, "along a": 0.69}, "electron_density_of_states_mass_mₑ": 1.1, "effective_density_of_conduction_states_at_300_K_per_cm3": 2.8e+19, "conduction_bottom_at": "near k = (0.33, 0, 0.33)", "distance_to_the_next_conduction_band_eV": 0.0, "hole_mass_mₑ": 0.87, "hole_masses_by_direction_mₑ": {"along c": 0.65, "along b": 0.86, "along a": 1.3}, "hole_density_of_states_mass_mₑ": 1.3, "effective_density_of_valence_states_at_300_K_per_cm3": 3.7e+19, "valence_top_at": "near k = (0, 0.19, 0)", "distance_to_the_next_valence_band_eV": 0.35}, "ground_state": {"method": "r²SCAN+rVV10", "program": "dft", "energy_above_hull_meV_per_atom": 0, "magnetic_order": "none"}, "run_times": {"this_property": ["r²SCAN+rVV10 single point with band energies, 6 runs (12 atoms, 36 k-points): from 12 s (bands at 40 k-points) to 36 s (bands at 320 k-points) on 16 vCPUs (Intel Xeon), summing to 2.3 min.", "r²SCAN+rVV10 single point with band energies (12 atoms, 36 k-points, bands at 2 k-points): 11 s on 4 vCPUs (Intel Xeon).", "BoltzTraP2, band interpolation and Boltzmann transport (12 atoms, 4 bands, 695 irreducible k-points): 21 s on 4 vCPUs (AMD EPYC).", "Together these used 38 vCPU-minutes."]}}